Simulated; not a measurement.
{"formula": "GaS", "space_group": "P6_3/mmc", "property": "band gap under pressure", "method": {"name": "r²SCAN+rVV10, from cells of slightly less and more volume with the shape and atoms relaxed, at 0 K", "program": "dft", "known_error": "In our tests of r²SCAN on nine mostly stiff crystals without moments, the gap's dE/d ln V was on average 1.0 eV from the measured one and its dE/dP 7 meV per GPa, though a soft crystal's error per GPa can be many times that."}, "notes": ["Its molecules, chains or layers are only weakly bound to one another, so the modulus, and any slope per GPa, is rough.", "The remaining notes are on the crystal's structure and ground state.", "The gap in r²SCAN+rVV10 is typically 20 to 30% too narrow, by our tests."], "structure": {"cell": {"a": 3.581, "c": 15.507}, "sites": [["Ga", "4e", 0, 0, 0.1714], ["S", "4f", "1/3", "2/3", 0.1024]], "relaxed_in": "r²SCAN+rVV10", "starting_structure": "a calculated one from the Materials Project"}, "values": {"gap_slope_with_pressure_meV_per_GPa": -189, "gap_slope_with_log_volume_eV": 5.17, "least_direct_gap_slope_with_log_volume_eV": 1.78, "hydrostatic_bulk_modulus_GPa": 27.3}, "measured": ["Measured: bulk modulus 37 GPa."], "ground_state": {"method": "r²SCAN+rVV10", "program": "dft", "energy_above_hull_meV_per_atom": 0, "band_gap_eV": 1.9, "magnetic_order": "none"}, "notes_on_the_results": {"notes": ["With 2% less and more volume (steps of 0.02 in ln V), and the shape and atoms relaxed, the pressure changes by +0.62 and −0.47 GPa, which is a bulk modulus of 27.3 GPa. Each 1% of volume changes a by 0.12% and c by 0.76%.", "The r²SCAN+rVV10 gap changes by −107 meV when squeezed and by +99 meV when stretched, so dE/d ln V is 5.17 eV and dE/dP is −189.3 meV per GPa.", "The least direct gap changes by −38 meV when squeezed and by +33 meV when stretched, so its dE/d ln V is 1.78 eV and its dE/dP is −65.3 meV per GPa."]}, "run_times": {"this_property": ["r²SCAN+rVV10 relaxation in a fixed cell, 7 runs (8 atoms, 363 k-points): from 4 s (1 step) to 12 s (3 steps) on 16 vCPUs, summing to 50 s.", "r²SCAN+rVV10 single point with band energies, 3 runs (8 atoms, 98 k-points, bands at 25 k-points): 11 to 14 s each on 4 vCPUs (AMD EPYC), summing to 37 s.", "Together these used 16 vCPU-minutes."]}}